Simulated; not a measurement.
{"formula": "KEu(SeO4)2", "space_group": "P-1", "property": "electric field gradients and quadrupole couplings", "method": {"name": "r²SCAN", "program": "dft", "known_error": "In our tests on 74 crystals, none a known magnet or with a U, 83 quadrupole couplings lay typically 10% from the measured ones, but small ones can be far off, and in four salts with nearly degenerate d orbitals Fe's Mössbauer splittings were mostly 1.6 to 3 times too large."}, "notes": ["The gradients are for atoms at rest. Vzz is the tensor's principal value of largest size. A coupling is the size of eQVzz/h, for the isotope's tabulated quadrupole moment Q (Stone, IAEA, INDC(NDS)-0833, 2021). A site's number counts its element's sites in the structure's order.", "Spin–orbit coupling is left out, which can move the gradients at and beside Eu. In our tests it moved some heavy elements' by next to nothing, and Bi's in Bi₂Se₃ by over half.", "The gradients are those of the magnetic state, whose order, uneven filling of the orbitals or slight distortion can give a site a gradient or an asymmetry that the structure's symmetry forbids. Where it makes a site's atoms differ, the largest is given. An NQR line leaves out the hyperfine field of that order, which would split it.", "The remaining notes are on the crystal's structure and ground state.", "r²SCAN puts Eu's filled 4f levels too high, which narrows the gap of a compound of divalent Eu or closes it, and its volume can be 5% too small. It also binds trivalent Eu too weakly, by about 0.6 eV for each Eu atom beyond its usual error, in our test against measurement.", "Beside the open 4f shell of trivalent Ce, Eu or Yb, the gap in r²SCAN usually opens at the 4f levels, and was 4 to 8 times too narrow in our tests on five oxides.", "r²SCAN can choose the wrong magnetic order, or give one to a crystal that really has none."], "caution": "Some of these results are doubtful; see the notes after them.", "values": {"sites": {"K": {"Vzz_1e21_V_per_m2": -1.93, "asymmetry": 0.82, "Vzz_axis": "towards a neighbouring O", "isotope": "39K", "quadrupole_coupling_size_MHz": 2.82, "highest_NQR_line_MHz": 1.56}, "Eu": {"Vzz_1e21_V_per_m2": null}, "Se1": {"Vzz_1e21_V_per_m2": -1.94, "asymmetry": 0.57}, "Se2": {"Vzz_1e21_V_per_m2": -1.88, "asymmetry": 0.6}, "O1": {"Vzz_1e21_V_per_m2": 16.1, "asymmetry": 0.11, "isotope": "17O", "quadrupole_coupling_size_MHz": 9.98, "highest_NQR_line_MHz": 2.99}, "O2": {"Vzz_1e21_V_per_m2": 17.2, "asymmetry": 0.11, "isotope": "17O", "quadrupole_coupling_size_MHz": 10.7, "highest_NQR_line_MHz": 3.19}, "O3": {"Vzz_1e21_V_per_m2": 17.2, "asymmetry": 0.07, "isotope": "17O", "quadrupole_coupling_size_MHz": 10.7, "highest_NQR_line_MHz": 3.19}, "O4": {"Vzz_1e21_V_per_m2": 17.4, "asymmetry": 0.05, "isotope": "17O", "quadrupole_coupling_size_MHz": 10.7, "highest_NQR_line_MHz": 3.22}, "O5": {"Vzz_1e21_V_per_m2": 17.8, "asymmetry": 0.03, "isotope": "17O", "quadrupole_coupling_size_MHz": 11.0, "highest_NQR_line_MHz": 3.3}, "O6": {"Vzz_1e21_V_per_m2": 17.3, "asymmetry": 0.11, "isotope": "17O", "quadrupole_coupling_size_MHz": 10.7, "highest_NQR_line_MHz": 3.21}, "O7": {"Vzz_1e21_V_per_m2": 16.9, "asymmetry": 0.15, "isotope": "17O", "quadrupole_coupling_size_MHz": 10.5, "highest_NQR_line_MHz": 3.13}, "O8": {"Vzz_1e21_V_per_m2": 16.9, "asymmetry": 0.18, "isotope": "17O", "quadrupole_coupling_size_MHz": 10.5, "highest_NQR_line_MHz": 3.13}}}, "structure": {"cell": {"a": 5.758, "b": 7.042, "c": 8.798, "alpha": 95.02, "beta": 91.84, "gamma": 88.89}, "sites": [["K", "2i", 0.2471, 0.3531, 0.3054], ["Eu", "2i", 0.2077, 0.2046, 0.7776], ["Se", "2i", 0.2587, 0.8342, 0.4332], ["Se", "2i", 0.2742, 0.7175, 0.9498], ["O", "2i", 0.0298, 0.6939, 0.4342], ["O", "2i", 0.1148, 0.657, 0.0892], ["O", "2i", 0.1776, 0.9832, 0.3081], ["O", "2i", 0.195, 0.9317, 0.9094], ["O", "2i", 0.239, 0.5662, 0.7981], ["O", "2i", 0.3209, 0.934, 0.6041], ["O", "2i", 0.4484, 0.2827, 0.9965], ["O", "2i", 0.4829, 0.6982, 0.3773]], "relaxed_in": "r²SCAN", "starting_structure": "a guess, made by putting other elements into another crystal's structure, and relaxing or resizing it with learned potentials"}, "ground_state": {"method": "r²SCAN", "program": "dft", "energy_above_hull_meV_per_atom": 0, "magnetic_order": "ferromagnetic", "kind_of_order_is_decided_in_this_method": false}, "notes_on_the_results": {"notes": ["In 10²¹ V/m², Vzz comes out as +3.35 (asymmetry 0.78) at Eu. That isn't given as a value, since the f shell isn't half full, and this calculation can't be relied on for which of its orbitals are filled.", "Where the asymmetry is near 1, Vzz's sign and axis say little.", "The remaining notes are on the crystal's structure and ground state.", "Its Eu has a moment of about 6 μB, which marks it as trivalent, or nearly so. The real trivalent ion has no moment in its ground state, since its orbital moment, which is left out here, cancels its spin. r²SCAN also puts its one empty majority-spin 4f level at or just above the Fermi level, which closes any real gap or makes it far too narrow.", "The magnetic order is undecided, since the lowest states are too close to rank with confidence."]}, "run_times": {"this_property": ["r²SCAN single point with electric field gradients (24 atoms, 120 k-points, spin-polarised): 3.2 min on 16 vCPUs (Intel Xeon)."]}}